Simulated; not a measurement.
{"formula": "AuSnSe", "space_group": "Pnma", "property": "Mössbauer parameters", "of": {"nucleus": "197Au"}, "method": {"name": "r²SCAN+rVV10", "program": "dft", "known_error": "Those of linear gold(I) were 11 to 38% too small, and those of square-planar gold(III) up to 1.9 mm/s off, most of all where the measured one is near zero."}, "notes": ["Spin–orbit coupling is left out, which can move the gradients at and beside Au and Sn. In our tests it moved some heavy elements' by next to nothing, and Bi's in Bi₂Se₃ by over half."], "structure": {"cell": {"a": 7.016, "b": 5.961, "c": 6.92}, "sites": [["Au", "4c", 0.0022, 0.25, 0.0029], ["Sn", "4c", 0.1468, 0.25, 0.6441], ["Se", "4c", 0.368, 0.25, 0.1325]], "relaxed_in": "r²SCAN+rVV10", "starting_structure": "a calculated one from the Alexandria database"}, "values": {"sites": {"Au": {"isomer_shift_mm_per_s": null, "quadrupole_splitting_mm_per_s": 1.65, "Vzz_1e21_V_per_m2": 15.4, "asymmetry": 0.24, "Vzz_axis": "along b (towards a neighbouring Au)"}}}, "ground_state": {"method": "r²SCAN+rVV10", "program": "dft", "energy_above_hull_meV_per_atom": 80, "magnetic_order": "none"}, "notes_on_the_results": {"notes": ["The parameters are for atoms at rest. Velocities are for the γ ray of 77.3 keV. The splitting has the sign of eQVzz, for the ground level's tabulated quadrupole moment Q of +547 mb (Stone, IAEA, INDC(NDS)-0833, 2021).", "At Au the isomer shift comes out as +1.83 mm/s.", "By Löwdin's projections in the DFT code, Au's d orbitals hold 9.66 electrons, and dxy + dx²−y² − (dxz + dyz)/2 − dz² is −0.13, with z along the axis of Vzz. These counts move charge from anions to cations, so they compare only between sites with like neighbours, and to about 0.03 electron. A positive imbalance makes Vzz more positive, but uneven p orbitals, which aren't counted, often outweigh it.", "The isomer shift is against a source in Pt, from the density at the nucleus by a straight line that is fitted to the measured shifts of 12 sites. It misses those by nearly a fifth of their range, so the shift isn't given as a value."]}, "run_times": {"this_property": ["r²SCAN+rVV10 single point with electric field gradients (12 atoms, 672 k-points): 2.7 min on 4 vCPUs (Intel Xeon).", "r²SCAN+rVV10 single point with electric field gradients on a coarser k-mesh as a check (12 atoms, 300 k-points): 96 s on 4 vCPUs (Intel Xeon).", "r²SCAN+rVV10 single point (12 atoms, 300 k-points): 39 s on 16 vCPUs (Intel Xeon).", "Together these used 28 vCPU-minutes."]}}